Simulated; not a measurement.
{"material": "amorphous Zr₇₁Ta₂₉ oxide", "nominal_atomic_percent": {"O": 68.2, "Ta": 9.22, "Zr": 22.58}, "how_its_cells_were_made": "The learned potential PET-MAD-S 1.6 cooled 6 melts of about 101 atoms (starting temperature 4200 to 4500 K) at 92 to 98 K/ps, with its pressure corrected to DFT's, to 45% of their starting temperature, and then to 300 K in a few ps. VASP, in r²SCAN+rVV10 without spin, then relaxed each glass's atoms and volume at 0 K. Springs kept the hot anions from pairing. So fast a quench leaves more disorder than a real glass has, and the composition may really crystallise or unmix.", "cell": "Number 4 of 6. One cell's values scatter about the glass's.", "atoms_in_the_cell": {"O": 71, "Ta": 10, "Zr": 23}, "structure": {"method": "A learned potential's quench, last relaxed in r²SCAN+rVV10 by our DFT code.", "cubic_cell_side_angstrom": 10.923, "positions_angstrom": {"O": [[6.68, 6.18, 8.87], [4.68, 2.66, 4.18], [4.78, 8.6, 6.18], [0.92, 1.25, 0.48], [0.84, 4.94, 8.58], [10.86, 3.61, 10.74], [4.69, 3.19, 6.73], [7.45, 3.56, 10.9], [0.23, 10.01, 9.74], [10.88, 7.56, 3.12], [7.29, 7.6, 6.58], [2.15, 5.84, 10.42], [1.89, 3.13, 3.51], [6.08, 5.51, 3.99], [4.74, 9.29, 1.83], [4.87, 5.27, 0.27], [4.43, 2.7, 9.44], [3.73, 4.89, 4.67], [4.14, 7.83, 10.55], [6.92, 9.33, 0.49], [9.3, 1.52, 0.03], [4.07, 5.73, 8.59], [3.37, 9.23, 4.27], [2.19, 5.13, 1.8], [5.1, 6.04, 6.23], [6.11, 8.71, 9.1], [9.66, 9.06, 5.6], [2.08, 8.0, 1.4], [7.38, 6.67, 1.02], [2.9, 10.29, 0.29], [5.77, 3.36, 1.96], [7.18, 4.57, 6.48], [9.57, 4.18, 6.96], [6.6, 0.66, 9.53], [5.0, 0.78, 0.68], [8.15, 4.79, 2.55], [9.25, 1.66, 5.62], [2.28, 7.08, 4.46], [1.89, 6.06, 6.73], [9.6, 10.1, 0.93], [8.31, 8.52, 2.89], [10.28, 6.82, 6.96], [9.82, 0.26, 3.68], [7.55, 10.31, 4.6], [3.22, 2.57, 1.06], [4.38, 6.58, 2.46], [9.9, 7.48, 0.43], [1.62, 0.42, 5.22], [6.14, 8.2, 4.01], [8.39, 1.7, 2.32], [9.11, 2.05, 8.42], [1.07, 9.03, 6.32], [8.91, 6.73, 4.58], [9.11, 5.7, 9.39], [1.53, 3.15, 6.25], [6.84, 3.14, 8.46], [0.29, 5.28, 4.88], [0.76, 7.56, 9.32], [10.46, 10.9, 7.58], [7.16, 2.82, 4.84], [10.38, 5.22, 1.49], [3.91, 0.64, 6.37], [3.13, 8.15, 7.94], [3.29, 0.83, 3.13], [8.84, 8.28, 8.7], [6.21, 0.68, 3.04], [1.71, 1.64, 8.91], [10.63, 2.57, 2.33], [0.84, 10.26, 2.2], [4.15, 0.03, 9.02], [6.91, 1.23, 6.83]], "Ta": [[3.34, 6.65, 0.82], [5.5, 4.2, 5.32], [10.33, 0.62, 1.81], [7.95, 1.17, 4.07], [2.3, 6.52, 8.51], [4.77, 1.85, 2.25], [0.52, 4.6, 6.72], [7.78, 2.0, 9.83], [8.01, 2.77, 6.75], [7.93, 8.31, 4.92]], "Zr": [[5.17, 1.45, 7.87], [7.62, 7.76, 10.21], [1.35, 3.27, 1.39], [3.04, 1.21, 10.39], [10.86, 1.13, 9.38], [10.59, 8.84, 8.03], [5.41, 4.46, 9.46], [2.88, 2.05, 5.01], [8.44, 6.04, 7.49], [10.8, 5.67, 10.36], [2.88, 9.88, 2.42], [4.45, 7.11, 4.58], [0.25, 7.42, 5.06], [10.66, 10.92, 5.58], [0.36, 8.93, 0.54], [6.58, 9.59, 2.5], [3.08, 9.71, 6.18], [5.0, 9.78, 10.56], [9.11, 3.54, 1.33], [5.24, 7.44, 7.76], [9.18, 6.68, 2.41], [6.16, 5.32, 1.99], [2.04, 5.17, 3.78]]}}, "density": {"method": "The volume that VASP's r²SCAN+rVV10 gave after the learned potential's quench.", "known_error": "It was 4% from the measured density (root mean square) in 45 oxide glasses and dense films.", "g_per_cm3": 6.43}, "thermal_conductivity": {"method": "Calculated by the harmonic theory of Allen and Feldman, in r²SCAN+rVV10 without spin, by our plane-wave PAW DFT code. That relaxed the cell's atoms again at its volume, to 0.003 eV/Å, and found its force constants by perturbation theory, at 500 eV and Γ. They were interpolated to 4×4×4 wavevectors, with the long-ranged forces of the Born charges. A mode's diffusivity sums its couplings to the others by the heat flux, and we gave that sum's delta function a Gaussian's standard deviation of 1.1 meV, which is four spacings of the lower half of the modes. The modes have Bose–Einstein statistics, and the structure is frozen at every temperature. Anharmonicity, the long free paths of sound waves, any electrons' heat and a film's interfaces are left out.", "known_error": "It usually reads low, and it failed its check on films. For about 55 bulk oxide glasses at room temperature, it gave a median 0.8 of the measured value, and 0.65 to 1.1 for eight in ten. About a quarter of those were measured as diffusivities, which we multiplied by our own heat capacities. For 19 oxide and nitride films the median was 0.8 too, but that range was 0.5 to 1.6, and it predicted the changes between one laboratory's films no better than assuming none. In–Zn and In–Ga–Zn oxides read 0.45 to 0.75, and no oxide of Hf or Zr could be checked. Other temperatures are nearly unchecked, and the cold values can be much lower still, as Si₃N₄'s was at 100 K.", "cautions": ["Some of these results are doubtful; see the notes after them."], "at_300_k_w_per_m_k": 0.946, "along_x_y_and_z_at_300_k_w_per_m_k": [0.937, 0.954, 0.947], "by_temperature_w_per_m_k": {"100 K": 0.454, "150 K": 0.642, "200 K": 0.779, "250 K": 0.877, "300 K": 0.946, "400 K": 1.03, "500 K": 1.08, "600 K": 1.11}, "notes_on_the_results": {"cautions": ["In this cell, some interpolated modes away from Γ are imaginary, and are left out."]}}, "dielectric_response": {"method": "Perturbation theory in r²SCAN+rVV10 by our DFT code, on a shifted 2×2×2 mesh, with the ions' part from the harmonic modes at Γ. One soft mode can dominate that part in a cell.", "known_error": "These weren't themselves checked against measurements. In 356 oxide cells both constants were a median 2% above those of a method in VASP, whose static constant erred by about 25% against measured oxides. That one was 1.6 to 1.8 times too high for five of nine films with much La or Zr, and only 0.4 to 0.6 of the four highest measured constants, those of Nb₂O₅, SrTa₂O₆, LaLuO₃ and a bismuth borate.", "electronic_dielectric_constant": 4.7, "static_dielectric_constant": 25.8, "mean_born_charges_e": {"O": -2.54, "Ta": 6.01, "Zr": 5.24}}, "run_times": ["r²SCAN+rVV10 relaxation, perturbation theory with a field and Allen–Feldman sums in our DFT code (104 atoms): 584 s on 16 vCPUs (AMD EPYC)."]}